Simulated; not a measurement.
{"material": "amorphous SiO₂/largely crystalline HfO₂ with an oxide layer of 75% Gd and 25% Ba", "family": "dipole layers between amorphous silica and largely crystalline hafnia", "design": {"dopant": "Ba", "codopant": "Gd", "share": 75}, "added_cations_1e14_per_cm2": {"Ba": 1.81, "Gd": 5.44}, "method": "Learned potentials made this structure. NEP89 quenched the two films, and PET-MAD relaxed them, and then, with every mass set to 25 u, melted the middle of the stack at 5000 K, held it at 3200 K for 4.5 ps, cooled it to 1400 K in 9 ps and then to 100 K, and relaxed it. r²SCAN in VASP at 420 eV (PAW, Γ point, dipole correction) then relaxed it for up to 12 steps, towards 0.12 eV/Å. Atoms tagged 0 stayed where the potentials put them, and those tagged 2 moved as one body. A threshold shift is the vacuum step of a blank, which is the same stack with a layer of HfO₂, less this stack's. The learned potential is poor for open 4f shells, so it melted Y in place of Gd, and only the DFT relaxation tells the two apart. There Gd is trivalent, with its 4f electrons held in the core, so their levels are left out of the gap. Our DFT code has no PAW file of Eu, Gd or Yb with 4f in the core, so VASP calculated these cells. The undoped ones are our DFT code's.", "check_against_measurements": "This method missed its check: for six elements, differences between mean shifts were 0.32 V off, where 0.25 was allowed and predicting no change gives 0.44. That supports a large change's direction, and not its size. The other quantities are unchecked. No measured shift was compared for Ba. Measured with Gd alone, in other stacks: about −0.35 V from a cap of unknown dose, though +0.11 V without the gate's silicon overlayer (Caraveo-Frescas et al., Applied Physics Letters, 2012).", "limits": "There is no silicon channel, gate metal or fixed charge, and the layer was put at the interface by hand. The potentials have no explicit long-range electrostatics. PET-MAD's energies favour large dipoles more than r²SCAN's do, so it probably exaggerates differences between layers. The slab's free faces can set its gap. The melt's height is fixed by an assumed volume for each oxide, which the added thickness mostly repeats.", "note": "This is one small glass. Its step scatters from glass to glass by 0.6 to 1.2 V, depending on the layer, so only the mean of many is a prediction. A state's shares are of its weight inside VASP's PAW spheres, and another division would give other shares.", "zero_of_the_shifts": "The blank only adds HfO₂ to HfO₂, which should shift nothing, yet its vacuum step lies 0.26 ± 0.05 V from that of the stack with no layer, for an unknown cause. So the zero of these shifts is unsure by about that much, and those from the blank were mostly more negative than the measured ones.", "threshold_shift_of_all_cells_V": {"mean": -0.857, "standard_error": 0.074, "cells": 128, "mean_from_the_stack_with_no_layer": -0.592}, "r2SCAN": {"vacuum_step_hafnia_less_silica_eV": -0.161, "slab_gap_eV": 3.912, "highest_filled_state_shares": {"O": 0.92, "Si": 0.0, "Hf": 0.08, "Gd": 0.0, "Ba": 0.0}, "lowest_empty_state_shares": {"O": 0.44, "Si": 0.16, "Hf": 0.12, "Gd": 0.22, "Ba": 0.06}, "threshold_shift_V": -1.693, "largest_force_left_eV_per_angstrom": 0.275, "dopants": {"Ba": {"effective_coordination_number": 5.35, "oxygen_bond_angstrom": 2.755, "share_of_its_oxygens_on_Si": 0.9, "share_of_its_oxygens_on_Hf": 0.2}, "Gd": {"effective_coordination_number": 4.89, "oxygen_bond_angstrom": 2.271, "share_of_its_oxygens_on_Si": 0.44, "share_of_its_oxygens_on_Hf": 0.64}}, "Si_O_Si_bridges": 40, "oxygens_on_one_Si": 16, "O_O_bonds": 0}, "structure_from_the_learned_potentials": {"cell_angstrom": [10.5, 10.5, 29.0], "elements": "O O O O O O O O O O Si O O Si O Si O Si Si Si O O Si O Si Si O O O O O O O O O Si Si Si Si O O O O Si Si Si Si O O O O O O Si O Si Si Si O Si Si O O O Si O O O O O O O Hf O O Hf O O O Hf Hf O Hf O Hf Hf Hf Hf O Hf O O Hf O O O Hf Hf Hf O O O O O O O O O O O O Hf Hf O Hf Hf O O O Hf O O Hf O O O O O Hf O O O O O O Hf O O Hf O O O O Hf O Gd O O O O Gd O O Gd O O Ba O Gd Gd O Gd Ba", "tags": "0000001010011001100101110011100000010111111100110101001010111010101111111112112222111122112121221122222111122212112212111111212121221221221122221111111111111111111", "positions_angstrom": [[5.554, 1.892, 6.008], [6.562, 4.452, 5.5], [10.26, 9.547, 7.445], [0.335, 1.472, 8.564], [4.855, 10.169, 7.372], [3.696, 0.195, 5.032], [0.72, 7.078, 15.95], [0.95, 10.071, 5.118], [1.036, 8.819, 12.174], [6.982, 8.707, 7.473], [5.445, 3.518, 6.302], [10.373, 9.302, 17.968], [1.56, 0.802, 13.04], [2.313, 3.588, 5.936], [0.058, 5.784, 7.711], [3.57, 7.066, 9.394], [2.812, 8.259, 10.279], [0.138, 5.9, 6.096], [1.889, 1.726, 8.168], [5.625, 5.529, 14.155], [4.656, 7.613, 8.278], [2.376, 6.277, 8.647], [1.229, 8.492, 10.574], [8.798, 0.571, 9.253], [2.177, 0.62, 5.492], [10.296, 10.442, 8.774], [7.942, 3.437, 9.113], [9.899, 2.612, 10.641], [7.826, 1.338, 13.756], [8.821, 9.131, 5.415], [3.919, 3.954, 5.844], [5.776, 3.847, 7.892], [0.394, 7.495, 5.747], [2.238, 0.575, 7.1], [6.264, 9.827, 5.232], [5.782, 9.552, 11.33], [7.304, 8.705, 5.86], [1.603, 2.41, 13.609], [0.845, 5.946, 9.107], [5.858, 5.56, 12.528], [7.566, 1.781, 11.154], [6.514, 5.485, 10.051], [0.697, 9.822, 9.913], [0.063, 3.86, 11.404], [7.601, 5.665, 5.942], [6.919, 4.729, 8.696], [8.064, 0.737, 12.299], [7.273, 9.85, 11.99], [7.612, 5.646, 7.564], [4.093, 6.094, 10.568], [9.173, 5.46, 5.496], [4.09, 5.814, 14.566], [2.057, 3.175, 7.483], [10.387, 9.056, 5.903], [9.623, 0.234, 12.135], [5.102, 0.3, 5.888], [5.267, 5.094, 11.076], [5.566, 8.991, 8.238], [0.694, 4.777, 10.19], [0.375, 10.171, 12.965], [8.555, 2.12, 9.889], [7.103, 7.134, 5.405], [5.251, 9.208, 16.808], [1.957, 2.213, 5.069], [10.192, 5.997, 16.653], [1.336, 4.87, 5.586], [5.865, 9.551, 9.706], [9.554, 4.538, 12.459], [1.413, 3.226, 12.162], [0.345, 7.257, 10.016], [2.793, 1.633, 9.487], [5.614, 8.061, 11.874], [4.393, 3.003, 18.889], [8.117, 8.855, 15.911], [6.449, 7.101, 18.11], [1.368, 7.197, 22.436], [1.06, 9.574, 20.155], [6.595, 6.681, 14.752], [8.367, 5.831, 23.912], [10.118, 4.532, 23.541], [4.87, 1.948, 22.439], [4.87, 5.828, 23.908], [6.717, 5.898, 19.821], [8.288, 1.639, 20.3], [3.067, 5.74, 19.846], [7.626, 7.128, 16.486], [6.616, 9.781, 23.538], [6.62, 4.535, 23.539], [6.145, 4.048, 14.591], [4.7, 8.207, 18.485], [6.616, 8.308, 22.146], [5.558, 3.068, 17.287], [1.367, 1.946, 22.44], [1.444, 1.582, 20.268], [1.366, 8.637, 23.961], [8.366, 0.579, 23.915], [3.544, 10.379, 16.619], [10.099, 7.995, 19.556], [10.116, 9.782, 23.539], [3.118, 3.058, 22.154], [10.118, 3.058, 22.153], [8.364, 8.638, 23.958], [4.871, 3.388, 23.965], [4.997, 9.691, 19.831], [1.322, 6.883, 20.155], [4.886, 0.985, 15.482], [3.205, 2.588, 13.835], [4.864, 0.579, 23.911], [10.118, 8.308, 22.149], [3.118, 8.309, 22.149], [4.984, 1.763, 20.306], [8.367, 7.196, 22.434], [2.839, 0.086, 19.902], [7.694, 4.639, 18.833], [4.867, 7.196, 22.434], [3.119, 4.532, 23.541], [8.656, 9.573, 19.929], [1.368, 5.827, 23.909], [0.661, 4.784, 17.029], [6.855, 0.06, 19.955], [2.575, 3.979, 19.043], [4.771, 7.079, 20.287], [0.724, 9.261, 16.173], [1.594, 0.583, 16.328], [8.368, 3.389, 23.965], [8.383, 7.043, 20.334], [10.115, 5.779, 21.953], [0.465, 2.786, 14.659], [8.368, 1.946, 22.44], [3.244, 1.337, 18.201], [1.367, 3.386, 23.968], [3.11, 0.53, 21.954], [4.972, 4.671, 19.81], [3.118, 5.781, 21.954], [10.113, 0.53, 21.955], [10.137, 0.578, 19.791], [4.867, 8.636, 23.962], [6.615, 0.53, 21.954], [4.652, 2.951, 15.454], [8.148, 2.245, 16.127], [1.364, 0.578, 23.913], [6.619, 5.78, 21.951], [6.62, 3.059, 22.151], [3.116, 9.784, 23.539], [6.926, 0.68, 18.104], [7.965, 2.667, 18.21], [9.393, 6.842, 17.806], [3.09, 3.701, 16.358], [10.049, 1.867, 18.272], [3.472, 6.589, 18.02], [3.556, 1.929, 11.4], [2.965, 9.281, 18.278], [10.412, 9.604, 14.374], [1.363, 2.633, 17.428], [8.928, 5.589, 15.68], [4.645, 0.061, 11.863], [8.03, 7.187, 12.399], [2.659, 8.844, 15.591], [7.059, 0.294, 15.955], [2.615, 5.833, 16.246], [4.82, 3.591, 11.1], [8.755, 3.348, 14.478], [3.575, 8.3, 13.254]]}, "structure_after_r2SCAN": {"cell_angstrom": [10.5, 10.5, 29.0], "elements": "O O O O O O O O O O Si O O Si O Si O Si Si Si O O Si O Si Si O O O O O O O O O Si Si Si Si O O O O Si Si Si Si O O O O O O Si O Si Si Si O Si Si O O O Si O O O O O O O Hf O O Hf O O O Hf Hf O Hf O Hf Hf Hf Hf O Hf O O Hf O O O Hf Hf Hf O O O O O O O O O O O O Hf Hf O Hf Hf O O O Hf O O Hf O O O O O Hf O O O O O O Hf O O Hf O O O O Hf O Gd O O O O Gd O O Gd O O Ba O Gd Gd O Gd Ba", "tags": "0000001010011001100101110011100000010111111100110101001010111010101111111112112222111122112121221122222111122212112212111111212121221221221122221111111111111111111", "positions_angstrom": [[5.554, 1.892, 6.008], [6.562, 4.452, 5.5], [10.26, 9.547, 7.445], [0.335, 1.472, 8.564], [4.855, 10.169, 7.372], [3.696, 0.195, 5.032], [0.655, 6.797, 15.788], [0.95, 10.071, 5.118], [0.991, 8.72, 12.118], [6.982, 8.707, 7.473], [5.445, 3.518, 6.302], [10.487, 8.936, 17.913], [1.58, 0.637, 13.007], [2.313, 3.588, 5.936], [0.058, 5.784, 7.711], [3.596, 7.026, 9.391], [2.816, 8.221, 10.247], [0.138, 5.9, 6.096], [1.889, 1.726, 8.168], [5.61, 5.321, 14.12], [4.656, 7.613, 8.278], [2.422, 6.194, 8.647], [1.228, 8.439, 10.527], [8.798, 0.563, 9.234], [2.177, 0.62, 5.492], [10.296, 10.442, 8.774], [7.925, 3.415, 9.104], [9.86, 2.592, 10.656], [7.729, 1.189, 13.717], [8.821, 9.131, 5.415], [3.919, 3.954, 5.844], [5.776, 3.847, 7.892], [0.394, 7.495, 5.747], [2.238, 0.575, 7.1], [6.264, 9.827, 5.232], [5.834, 9.415, 11.353], [7.304, 8.705, 5.86], [1.645, 2.238, 13.546], [0.883, 5.878, 9.095], [5.979, 5.441, 12.523], [7.541, 1.705, 11.136], [6.548, 5.507, 10.031], [0.702, 9.778, 9.877], [0.106, 3.806, 11.4], [7.601, 5.665, 5.942], [6.919, 4.729, 8.696], [8.049, 0.637, 12.26], [7.358, 9.714, 11.915], [7.612, 5.646, 7.564], [4.144, 6.094, 10.588], [9.173, 5.46, 5.496], [4.075, 5.711, 14.391], [2.057, 3.175, 7.483], [10.387, 9.056, 5.903], [9.64, 0.235, 12.137], [5.102, 0.3, 5.888], [5.333, 5.088, 11.07], [5.566, 8.991, 8.238], [0.726, 4.693, 10.156], [0.359, 10.059, 12.934], [8.529, 2.101, 9.888], [7.103, 7.134, 5.405], [5.281, 8.873, 16.75], [1.957, 2.213, 5.069], [10.218, 5.691, 16.568], [1.336, 4.87, 5.586], [5.859, 9.473, 9.727], [9.656, 4.535, 12.471], [1.436, 3.096, 12.126], [0.374, 7.192, 9.97], [2.803, 1.607, 9.47], [5.67, 7.947, 11.948], [4.455, 2.661, 18.812], [8.182, 8.504, 15.818], [6.567, 6.892, 18.147], [1.473, 6.817, 22.361], [1.182, 9.238, 20.088], [6.605, 6.377, 14.842], [8.473, 5.451, 23.837], [10.224, 4.152, 23.466], [4.976, 1.568, 22.364], [4.976, 5.448, 23.834], [6.809, 5.582, 19.754], [8.39, 1.248, 20.248], [3.18, 5.392, 19.779], [7.685, 6.816, 16.515], [6.722, 9.4, 23.463], [6.726, 4.155, 23.464], [6.051, 3.804, 14.53], [4.78, 7.886, 18.457], [6.722, 7.928, 22.072], [5.627, 2.623, 17.204], [1.472, 1.566, 22.366], [1.552, 1.241, 20.207], [1.472, 8.257, 23.886], [8.471, 0.198, 23.841], [3.558, 10.015, 16.583], [10.223, 7.63, 19.513], [10.221, 9.402, 23.464], [3.224, 2.677, 22.08], [10.224, 2.678, 22.078], [8.47, 8.257, 23.884], [4.977, 3.008, 23.891], [5.154, 9.331, 19.791], [1.439, 6.523, 20.091], [4.834, 0.625, 15.397], [3.248, 2.401, 13.761], [4.97, 0.198, 23.836], [10.224, 7.927, 22.074], [3.223, 7.929, 22.074], [4.942, 1.399, 20.237], [8.473, 6.816, 22.359], [2.976, -0.205, 19.845], [7.737, 4.404, 18.622], [4.972, 6.816, 22.36], [3.224, 4.152, 23.466], [8.8, 9.19, 19.882], [1.474, 5.447, 23.835], [0.72, 4.505, 16.926], [7.025, -0.364, 19.915], [2.667, 3.648, 18.974], [4.869, 6.71, 20.228], [0.702, 8.954, 16.087], [1.636, 0.231, 16.226], [8.474, 3.009, 23.891], [8.503, 6.662, 20.273], [10.221, 5.399, 21.879], [0.516, 2.573, 14.625], [8.474, 1.565, 22.366], [3.312, 1.011, 18.095], [1.473, 3.006, 23.894], [3.216, 0.15, 21.88], [5.095, 4.313, 19.689], [3.223, 5.401, 21.88], [10.219, 0.15, 21.881], [10.274, 0.216, 19.75], [4.973, 8.256, 23.887], [6.72, 0.15, 21.88], [4.684, 2.613, 15.41], [8.282, 1.907, 16.1], [1.47, 0.197, 23.838], [6.725, 5.4, 21.876], [6.726, 2.679, 22.077], [3.222, 9.403, 23.464], [7.05, 0.29, 18.078], [8.052, 2.348, 18.192], [9.468, 6.525, 17.756], [3.197, 3.488, 16.273], [10.145, 1.511, 18.243], [3.561, 6.278, 17.976], [3.693, 1.842, 11.375], [3.076, 8.972, 18.276], [10.376, 9.419, 14.307], [1.431, 2.328, 17.333], [8.923, 5.268, 15.643], [4.716, -0.056, 11.889], [8.145, 7.1, 12.699], [2.643, 8.443, 15.604], [7.062, -0.027, 15.915], [2.661, 5.67, 16.14], [4.865, 3.589, 11.03], [8.781, 3.134, 14.488], [3.549, 8.166, 13.205]]}, "run_times": ["melt and quench of 2 cells with the learned potential PET-MAD, 64 runs (163 atoms): 2,073 to 5,103 s each on 4 vCPUs (AMD EPYC, Intel Xeon).", "r²SCAN relaxation in VASP, 128 runs (163 atoms): 1,079 to 4,768 s each on 16 vCPUs (AMD EPYC, Intel Xeon).", "HSE06 single point in VASP, 4 runs (163 atoms): 1,829 to 2,457 s each on 16 vCPUs (AMD EPYC, Intel Xeon)."]}